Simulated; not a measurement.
{"formula": "CeB4", "space_group": "P4/mbm", "property": "relaxed structure and formation energy", "method": {"name": "r²SCAN", "program": "dft", "known_error": "On alloys and other crystals with few anions or none in our tests, it missed measured formation enthalpies by 0.05 eV per atom and volumes by 1.5% on average."}, "notes": ["A learned potential took the relaxation's first steps, and DFT finished it. No distortion of lower symmetry was looked for, except any that an order of spins or orbitals brings, so the crystal may be unstable against one.", "The hull is built from a list of measured and predicted phases of these elements, in the same method. Most of those were relaxed by a learned potential and then loosely by DFT, which in a few left the potential's cell as it was.", "The states at the Fermi level are averaged over about 0.1 eV.", "A label such as B1 counts that element's sites, in the structure's order.", "The formation energy is relative to fcc Ce and α-rhombohedral B.", "Our list of phases has no other structure of this formula, so none was compared.", "r²SCAN leaves the 4f electron of trivalent Ce at the Fermi level, which can make an insulator a metal. A partly filled 4f shell has several states in r²SCAN, and a calculation can end in one that is up to 0.1 eV per atom above the lowest."], "caution": "Some of these results are doubtful; see the notes after them.", "structure": {"cell": {"a": 7.178, "c": 4.076}, "sites": [["Ce", "4g", 0.1866, 0.6866, 0], ["B", "4e", 0, 0, 0.2021], ["B", "4h", 0.4116, 0.9116, 0.5], ["B", "8j", 0.0386, 0.1756, 0.5]], "relaxed_in": "r²SCAN", "before_relaxation": {"source": "a measured one from the Crystallography Open Database", "space_group": "P4/mbm", "cell": {"a": 7.203, "c": 4.101}, "sites": [["Ce", "4g", 0.1855, 0.6855, 0], ["B", "4e", 0, 0, 0.202], ["B", "4h", 0.412, 0.912, 0.5], ["B", "8j", 0.0388, 0.1745, 0.5]]}}, "values": {"formation_energy_eV_per_atom": -0.666, "energy_above_hull_meV_per_atom": 0, "cohesive_energy_eV_per_atom": 6.41, "band_gap_eV": 0.0, "states_at_fermi_level_per_eV_per_atom": 0.56, "unenhanced_sommerfeld_coefficient_mJ_per_K2_per_mol_of_atoms": 1.32, "density_g_per_cm3": 5.8, "volume_Å3_per_atom": 10.5, "magnetic_order": "ferromagnetic", "kind_of_order_is_decided_in_this_method": false, "net_moment_μB_per_formula_unit": 0.25, "dimensions_of_bonding": 3, "is_polar": false, "nearest_neighbours_Å": {"B–B": 1.65, "Ce–B": 2.74}, "neighbours": {"Ce": "18 B at 2.74 to 3.06 Å and 5 Ce (4 at 3.70 and 1 at 3.79 Å)", "B1": "5 B (1 at 1.65 and 4 at 1.77 Å) and 4 Ce at 2.74 Å", "B2": "3 B (2 at 1.73 and 1 at 1.79 Å) and 6 Ce (4 at 2.92 and 2 at 3.06 Å)", "B3": "5 B (1 at 1.73, 2 at 1.77 and 2 at 1.82 Å) and 4 Ce (2 at 2.78 and 2 at 2.84 Å)"}, "lowest_mixture_of_other_formulas": [{"formula": "CeB6", "space_group": "Pm-3m", "share_of_atoms": 0.6, "formation_energy_eV_per_atom": -0.588, "structure_is_from": "the Materials Project"}, {"formula": "Ce2B5", "space_group": "P2_1/c", "share_of_atoms": 0.4, "formation_energy_eV_per_atom": -0.577, "structure_is_by_analogy": true}], "energy_above_that_mixture_meV_per_atom": -82}, "measured": ["Measured at an unlisted temperature: a = 7.203 Å and c = 4.101 Å (Zeitschrift für Naturforschung B 62, 896, 2007; COD 7209492). The relaxed volume is 1.3% smaller. In the measured cell, the relaxed fractional coordinates put every atom within 0.02 Å of its measured place.", "Measurements find no magnetic order, down to 1.8 K, by magnetic susceptibility, on a polycrystal (Babizhetskyy et al., Zeitschrift für Naturforschung B, 2007).", "Measured: density 5.74 g/cm³ (tetragonal, pycnometry).", "Measured: density 5.74 g/cm³ (theoretical density).", "Measured: volume 10.64 Å³/atom (diffraction)."], "notes_on_the_results": {"notes": ["Another state ties with parallel spins, which are shown by convention.", "The relaxed crystal is itself among the listed phases, one from the Materials Project, and the Materials Project or the COD lists a sample in its space group.", "The magnetic order is undecided, since the lowest states are too close to rank with confidence. DFT often gives a metal weak moments that the real one lacks, so this one's may not be real."]}, "run_times": {"relaxation_and_ground_state": ["r²SCAN single point, 3 runs (20 atoms): from 26 s (216 k-points, light settings) to 47 s (400 k-points) on 4 vCPUs (AMD EPYC), summing to 1.7 min.", "r²SCAN single point, 14 runs (spin-polarised): from 18 s (20 atoms, 250 k-points, light settings) to 7.2 min (40 atoms, 200 k-points) on 16 vCPUs (AMD EPYC), summing to 18 min.", "r²SCAN relaxation, 2 runs (20 atoms, 180 k-points, spin-polarised, 6 steps): 75 to 91 s each on 16 vCPUs (AMD EPYC).", "r²SCAN single point with band energies (20 atoms, 400 k-points, bands at 128 k-points, spin-polarised): 50 s on 16 vCPUs (AMD EPYC).", "Together these used 6.0 vCPU-hours."]}}